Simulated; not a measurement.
{"formula": "Ba8IrF2", "space_group": "C2/m", "property": "magnetic ground state among collinear orders", "method": {"name": "r²SCAN+rVV10", "program": "dft", "known_error": "On metals with no moment on V to Ni or in an f shell in our tests, it told rightly whether a magnet has a net moment or is an antiferromagnet in 4 of 7, gave moments to 7 of 18 that have no magnetic order, and made weak magnets' moments several times too large. Its competing phases and elements may have used any of our builds. Put on one zero, their energies agreed within 0.13 meV per atom in nine of ten, but about one magnetic run in fifty ended in another state."}, "notes": ["The values with spin–orbit coupling rest on a further run, with no atom moved and the spins started along c. All the others leave it out.", "The polarisation is averaged over about 0.1 eV.", "r²SCAN+rVV10 can give a metal moments that are too large, or that the real one lacks, and can choose the wrong order."], "caution": "Some of these results are doubtful; see the notes after them.", "structure": {"cell": {"a": 15.262, "b": 9.471, "c": 7.358, "beta": 91.4}, "sites": [["Ba", "4i", 0.1525, 0, 0.279], ["Ba", "4i", 0.3452, 0, 0.7202], ["Ba", "8j", 0.0953, 0.2179, 0.7792], ["Ir", "2a", 0, 0, 0], ["F", "4i", 0.1815, 0, 0.644]], "relaxed_in": "r²SCAN+rVV10", "starting_structure": "a calculated one from the Alexandria database"}, "values": {"magnetic_order": "ferromagnetic", "kind_of_order_is_decided_in_this_method": false, "net_moment_μB_per_formula_unit": 1.43, "magnetisation_T": 0.031, "spin_polarisation_at_fermi_level_percent": 9, "with_spin_orbit": {"net_spin_moment_μB_per_formula_unit": 1.56}, "without_it_on_the_same_k_points": {"net_spin_moment_μB_per_formula_unit": 1.59}, "list_of_orders": [{"order": "parallel spins", "energy_meV_per_magnetic_atom": 0}, {"order": "no moments", "energy_meV_per_magnetic_atom": 272}]}, "ground_state": {"method": "r²SCAN+rVV10", "program": "dft", "energy_above_hull_meV_per_atom": 54}, "notes_on_the_results": {"notes": ["A rougher run with slight opposed spins ended close enough in energy to parallel spins that those may not be the lowest, so the kind of order isn't decided.", "By their coarse meshes of k-points, the list's energies can be several meV off.", "The moment lies between the atoms.", "This is the lowest state found from eight collinear starts. The list's distances and energies, per Ir, are from rougher runs with fewer k-points, on the structure relaxed from parallel spins. With the two compared states relaxed and with the full k-points, the best other state lies 231 meV per Ir higher. Most of the moment lies outside the spheres of the atoms that count as magnetic, so these energies aren't couplings between those atoms' spins. One rougher run, whose opposed spins are slight within the atomic spheres, ended 36 meV per Ir above parallel spins, and isn't counted among the other states. So parallel spins may lead by less or not at all."]}}